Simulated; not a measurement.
{"formula": "SrMnSbO6", "space_group": "P312", "property": "electric field gradients and quadrupole couplings", "method": {"name": "r²SCAN+U (U = 1.7 eV on Mn)", "program": "dft", "known_error": "In our tests on 74 crystals, none a known magnet or with a U, 83 quadrupole couplings lay typically 10% from the measured ones, but small ones can be far off, and in four salts with nearly degenerate d orbitals Fe's Mössbauer splittings were mostly 1.6 to 3 times too large."}, "notes": ["The gradients are for atoms at rest. Vzz is the tensor's principal value of largest size. A coupling is the size of eQVzz/h, for the isotope's tabulated quadrupole moment Q (Stone, IAEA, INDC(NDS)-0833, 2021).", "Spin–orbit coupling is left out, which can move the gradients at and beside Sb. In our tests it moved some heavy elements' by next to nothing, and Bi's in Bi₂Se₃ by over half.", "The gradients are those of the magnetic state, whose order, uneven filling of the orbitals or slight distortion can give a site a gradient or an asymmetry that the structure's symmetry forbids. Where it makes a site's atoms differ, the largest is given. An NQR line leaves out the hyperfine field of that order, which would split it.", "The remaining notes are on the crystal's structure and ground state.", "r²SCAN+U can choose the wrong magnetic order, or give one to a crystal that really has none."], "caution": "Some of these results are doubtful; see the notes after them.", "structure": {"cell": {"a": 5.119, "c": 5.425}, "sites": [["Sr", "1a", 0, 0, 0], ["Mn", "1d", "1/3", "2/3", 0.5], ["Sb", "1f", "2/3", "1/3", 0.5], ["O", "6l", 0.0135, 0.3863, 0.2999]], "relaxed_in": "r²SCAN+U (U = 1.7 eV on Mn)", "starting_structure": "a calculated one from the Alexandria database"}, "values": {"sites": {"Sr": {"Vzz_1e21_V_per_m2": -5.44, "asymmetry": 0.0, "isotope": "87Sr", "quadrupole_coupling_size_MHz": 40.1, "highest_NQR_line_MHz": 6.69}, "Mn": {"Vzz_1e21_V_per_m2": -1.63, "asymmetry": 0.0, "isotope": "55Mn", "quadrupole_coupling_size_MHz": 13.0, "highest_NQR_line_MHz": 3.89}, "Sb": {"Vzz_1e21_V_per_m2": 3.75, "asymmetry": 0.0, "Vzz_axis": "along c", "isotope": "121Sb", "quadrupole_coupling_size_MHz": 49.3, "highest_NQR_line_MHz": 14.8}, "O": {"Vzz_1e21_V_per_m2": 6.38, "asymmetry": 0.63, "isotope": "17O", "quadrupole_coupling_size_MHz": 3.95, "highest_NQR_line_MHz": 1.11}}}, "ground_state": {"method": "r²SCAN+U", "program": "dft", "energy_above_hull_meV_per_atom": 128, "magnetic_order": "ferromagnetic"}, "notes_on_the_results": {"notes": ["By Löwdin's projections, Sb's p orbital along the axis of Vzz holds 0.56 electrons, and the two across it 0.59 each on average. These counts move charge from anions to cations, so they compare only between sites with like neighbours, and to about 0.03 electron. In our tests an imbalance of under 0.2 electron followed the gradient poorly.", "At Sr, Mn and O, a coarser mesh of k-points may change the gradient by up to a quarter, or by 0.04 × 10²¹ V/m² where it is small.", "The remaining notes are on the crystal's structure and ground state.", "The Mn ions lie on a symmetry axis and, by a rough count from the net moment, may have their d level partly filled. Uniform strains that split it led to no clearly lower state, but no run started from a Jahn–Teller distortion that alternates from ion to ion. So r²SCAN+U could have missed a gap that needs such a distortion, or an order of the orbitals or charges.", "The electrons with a U may settle in several states, and this is the lowest that a search found in this cell.", "The crystal comes out as a metal with its U, which suits insulators: a U favours moments, and an order of charges or orbitals that would open a gap can be missed."]}, "run_times": {"this_property": ["r²SCAN+U single point with electric field gradients, 2 runs (9 atoms, spin-polarised): 52 s (2,028 k-points) and 88 s (3,840 k-points) on 16 vCPUs (AMD EPYC).", "r²SCAN+U single point (9 atoms, 1,536 k-points, spin-polarised): 51 s on 16 vCPUs (AMD EPYC).", "Together these used 51 vCPU-minutes."]}}